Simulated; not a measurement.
{"series": "Core levels after adsorption of Al(NMe2)3 on hydroxylated amorphous oxides", "what_changes": "the oxide", "about": "These values are gathered from the members' own records, and the series may have further members that aren't given here. A pair of members is compared in the methods that have both. The methods disagree on it if two put it in opposite orders, each by more than any stated margin, and it's otherwise too close to tell if one is within that margin. Signs are counted likewise. A percentage is null where the mean size is within the margin. Agreement between methods doesn't show that they're right.", "quantities": [{"quantity": "Al 2p3/2 binding energy from the clean face's vacuum level, in eV", "methods_and_checks": ["Plane-wave PAW DFT in VASP 6.6.1, as the difference of total energies with and without a core hole, corrected on a surface for the hole's periodic images. Each functional takes the same structure, which r²SCAN+rVV10 in our DFT code relaxed, mostly from a learned potential's proposal. Each element's binding energies are tied to one measured line, so the functionals' agreement on their size shows little, and it's their changes between members that test them. The runs have a frozen core, and on our test molecules r²SCAN's 2p shifts of Al, Si, P and S were on average 6 to 7% larger than all-electron PySCF's, by up to 0.6 eV, and some metals' were off by as large a share or more. A small shift whose initial- and final-state parts nearly cancel can be off by a larger one. A member with unlike atoms of an element gives the sort that its note names. Unless the quantity names an element, that atom can be of another element from one member to the next, as the one that binds comes first. Outside metals each face has its own zero, its vacuum level, so a change of binding energy between faces includes that of their potentials, and spectra wouldn't show it as it stands. Members can differ in their site and coverage, and their own records have the known errors."], "members": [{"member": "amorphous Al₂O₃ with 7.2 OH per nm²", "note": "2p3/2 of Al in Al(NMe2)3, bonded to 3 N, and to O of the surface; its sort is unchecked against measurements", "r²SCAN": 78.87, "HSE06": 78.85, "PBEsol": 78.66}, {"member": "amorphous SiO₂ with 4.1 OH per nm²", "note": "2p3/2 of Al in Al(NMe2)3, bonded to 3 N, and to O of the surface; its sort is unchecked against measurements", "r²SCAN": 79.4, "HSE06": 79.38, "PBEsol": 79.2}, {"member": "amorphous HfO₂ with 6.7 OH per nm²", "note": "2p3/2 of Al in Al(NMe2)3, bonded to 3 N, and to O of the surface; its sort is unchecked against measurements", "r²SCAN": 78.11, "HSE06": 78.09, "PBEsol": 77.92}], "agreement": {"margin": 0.1, "all methods": {"on_each_member's_sign": {"agree": 3, "disagree": 0}, "on_each_pair's_order": {"agree": 3, "disagree": 0}}, "HSE06 against r²SCAN": {"on_each_member's_sign": {"agree": 3, "disagree": 0}, "on_each_pair's_order": {"agree": 3, "disagree": 0}, "mean_difference": -0.02, "mean_absolute_difference_as_percent_of_the_mean_size": 0.0, "mean_absolute_difference_in_changes_between_members_as_percent_of_their_mean_size": 0.0}, "PBEsol against r²SCAN": {"on_each_member's_sign": {"agree": 3, "disagree": 0}, "on_each_pair's_order": {"agree": 3, "disagree": 0}, "mean_difference": -0.2, "mean_absolute_difference_as_percent_of_the_mean_size": 0.3, "mean_absolute_difference_in_changes_between_members_as_percent_of_their_mean_size": 1.6}}}, {"quantity": "shift from free Al(NMe2)3's Al bonded to 3 N, in eV", "methods_and_checks": ["Plane-wave PAW DFT in VASP 6.6.1, as the difference of total energies with and without a core hole, corrected on a surface for the hole's periodic images. Each functional takes the same structure, which r²SCAN+rVV10 in our DFT code relaxed, mostly from a learned potential's proposal. Each element's binding energies are tied to one measured line, so the functionals' agreement on their size shows little, and it's their changes between members that test them. The runs have a frozen core, and on our test molecules r²SCAN's 2p shifts of Al, Si, P and S were on average 6 to 7% larger than all-electron PySCF's, by up to 0.6 eV, and some metals' were off by as large a share or more. A small shift whose initial- and final-state parts nearly cancel can be off by a larger one. A member with unlike atoms of an element gives the sort that its note names. Unless the quantity names an element, that atom can be of another element from one member to the next, as the one that binds comes first. Outside metals each face has its own zero, its vacuum level, so a change of binding energy between faces includes that of their potentials, and spectra wouldn't show it as it stands. Members can differ in their site and coverage, and their own records have the known errors."], "members": [{"member": "amorphous Al₂O₃ with 7.2 OH per nm²", "note": "2p3/2 of Al in Al(NMe2)3, bonded to 3 N, and to O of the surface; counted from free Al(NMe2)3's Al bonded to 3 N; its sort is unchecked against measurements", "r²SCAN": 0.19, "HSE06": 0.17, "PBEsol": 0.1}, {"member": "amorphous SiO₂ with 4.1 OH per nm²", "note": "2p3/2 of Al in Al(NMe2)3, bonded to 3 N, and to O of the surface; counted from free Al(NMe2)3's Al bonded to 3 N; its sort is unchecked against measurements", "r²SCAN": 0.73, "HSE06": 0.69, "PBEsol": 0.64}, {"member": "amorphous HfO₂ with 6.7 OH per nm²", "note": "2p3/2 of Al in Al(NMe2)3, bonded to 3 N, and to O of the surface; counted from free Al(NMe2)3's Al bonded to 3 N; its sort is unchecked against measurements", "r²SCAN": -0.56, "HSE06": -0.6, "PBEsol": -0.64}], "agreement": {"margin": 0.1, "all methods": {"on_each_member's_sign": {"agree": 2, "disagree": 0, "too_close_to_tell": 1}, "on_each_pair's_order": {"agree": 3, "disagree": 0}}, "HSE06 against r²SCAN": {"on_each_member's_sign": {"agree": 3, "disagree": 0}, "on_each_pair's_order": {"agree": 3, "disagree": 0}, "mean_difference": -0.0333, "mean_absolute_difference_as_percent_of_the_mean_size": 6.8, "mean_absolute_difference_in_changes_between_members_as_percent_of_their_mean_size": 1.6}, "PBEsol against r²SCAN": {"on_each_member's_sign": {"agree": 2, "disagree": 0, "too_close_to_tell": 1}, "on_each_pair's_order": {"agree": 3, "disagree": 0}, "mean_difference": -0.0867, "mean_absolute_difference_as_percent_of_the_mean_size": 17.6, "mean_absolute_difference_in_changes_between_members_as_percent_of_their_mean_size": 0.8}}}, {"quantity": "N 1s binding energy from the clean face's vacuum level, in eV", "methods_and_checks": ["Plane-wave PAW DFT in VASP 6.6.1, as the difference of total energies with and without a core hole, corrected on a surface for the hole's periodic images. Each functional takes the same structure, which r²SCAN+rVV10 in our DFT code relaxed, mostly from a learned potential's proposal. Each element's binding energies are tied to one measured line, so the functionals' agreement on their size shows little, and it's their changes between members that test them. The runs have a frozen core, and on our test molecules r²SCAN's 2p shifts of Al, Si, P and S were on average 6 to 7% larger than all-electron PySCF's, by up to 0.6 eV, and some metals' were off by as large a share or more. A small shift whose initial- and final-state parts nearly cancel can be off by a larger one. A member with unlike atoms of an element gives the sort that its note names. Unless the quantity names an element, that atom can be of another element from one member to the next, as the one that binds comes first. Outside metals each face has its own zero, its vacuum level, so a change of binding energy between faces includes that of their potentials, and spectra wouldn't show it as it stands. Members can differ in their site and coverage, and their own records have the known errors."], "members": [{"member": "amorphous Al₂O₃ with 7.2 OH per nm²", "note": "1s of N in Al(NMe2)3, bonded to 2 C and Al, and to Al of the surface; its sort is unchecked against measurements", "r²SCAN": 403.85, "HSE06": 403.93, "PBEsol": 403.94}, {"member": "amorphous SiO₂ with 4.1 OH per nm²", "note": "1s of N in Al(NMe2)3, bonded to 2 C and Al, and to Si of the surface; its sort is unchecked against measurements", "r²SCAN": 404.29, "HSE06": 404.38, "PBEsol": 404.43}, {"member": "amorphous HfO₂ with 6.7 OH per nm²", "note": "1s of N in Al(NMe2)3, bonded to 2 C and Al, and to Hf of the surface; its sort is unchecked against measurements", "r²SCAN": 402.87, "HSE06": 402.97, "PBEsol": 402.96}], "agreement": {"margin": 0.1, "all methods": {"on_each_member's_sign": {"agree": 3, "disagree": 0}, "on_each_pair's_order": {"agree": 3, "disagree": 0}}, "HSE06 against r²SCAN": {"on_each_member's_sign": {"agree": 3, "disagree": 0}, "on_each_pair's_order": {"agree": 3, "disagree": 0}, "mean_difference": 0.09, "mean_absolute_difference_as_percent_of_the_mean_size": 0.0, "mean_absolute_difference_in_changes_between_members_as_percent_of_their_mean_size": 1.4}, "PBEsol against r²SCAN": {"on_each_member's_sign": {"agree": 3, "disagree": 0}, "on_each_pair's_order": {"agree": 3, "disagree": 0}, "mean_difference": 0.107, "mean_absolute_difference_as_percent_of_the_mean_size": 0.0, "mean_absolute_difference_in_changes_between_members_as_percent_of_their_mean_size": 3.5}}}, {"quantity": "shift from free Al(NMe2)3's N bonded to 2 C and Al, in eV", "methods_and_checks": ["Plane-wave PAW DFT in VASP 6.6.1, as the difference of total energies with and without a core hole, corrected on a surface for the hole's periodic images. Each functional takes the same structure, which r²SCAN+rVV10 in our DFT code relaxed, mostly from a learned potential's proposal. Each element's binding energies are tied to one measured line, so the functionals' agreement on their size shows little, and it's their changes between members that test them. The runs have a frozen core, and on our test molecules r²SCAN's 2p shifts of Al, Si, P and S were on average 6 to 7% larger than all-electron PySCF's, by up to 0.6 eV, and some metals' were off by as large a share or more. A small shift whose initial- and final-state parts nearly cancel can be off by a larger one. A member with unlike atoms of an element gives the sort that its note names. Unless the quantity names an element, that atom can be of another element from one member to the next, as the one that binds comes first. Outside metals each face has its own zero, its vacuum level, so a change of binding energy between faces includes that of their potentials, and spectra wouldn't show it as it stands. Members can differ in their site and coverage, and their own records have the known errors."], "members": [{"member": "amorphous Al₂O₃ with 7.2 OH per nm²", "note": "1s of N in Al(NMe2)3, bonded to 2 C and Al, and to Al of the surface; counted from free Al(NMe2)3's N bonded to 2 C and Al; its sort is unchecked against measurements", "r²SCAN": 0.41, "HSE06": 0.48, "PBEsol": 0.35}, {"member": "amorphous SiO₂ with 4.1 OH per nm²", "note": "1s of N in Al(NMe2)3, bonded to 2 C and Al, and to Si of the surface; counted from free Al(NMe2)3's N bonded to 2 C and Al; its sort is unchecked against measurements", "r²SCAN": 0.86, "HSE06": 0.93, "PBEsol": 0.83}, {"member": "amorphous HfO₂ with 6.7 OH per nm²", "note": "1s of N in Al(NMe2)3, bonded to 2 C and Al, and to Hf of the surface; counted from free Al(NMe2)3's N bonded to 2 C and Al; its sort is unchecked against measurements", "r²SCAN": -0.57, "HSE06": -0.48, "PBEsol": -0.63}], "agreement": {"margin": 0.1, "all methods": {"on_each_member's_sign": {"agree": 3, "disagree": 0}, "on_each_pair's_order": {"agree": 3, "disagree": 0}}, "HSE06 against r²SCAN": {"on_each_member's_sign": {"agree": 3, "disagree": 0}, "on_each_pair's_order": {"agree": 3, "disagree": 0}, "mean_difference": 0.0767, "mean_absolute_difference_as_percent_of_the_mean_size": 12.5, "mean_absolute_difference_in_changes_between_members_as_percent_of_their_mean_size": 1.4}, "PBEsol against r²SCAN": {"on_each_member's_sign": {"agree": 3, "disagree": 0}, "on_each_pair's_order": {"agree": 3, "disagree": 0}, "mean_difference": -0.05, "mean_absolute_difference_as_percent_of_the_mean_size": 8.2, "mean_absolute_difference_in_changes_between_members_as_percent_of_their_mean_size": 2.1}}}, {"quantity": "C 1s binding energy from the clean face's vacuum level, in eV", "methods_and_checks": ["Plane-wave PAW DFT in VASP 6.6.1, as the difference of total energies with and without a core hole, corrected on a surface for the hole's periodic images. Each functional takes the same structure, which r²SCAN+rVV10 in our DFT code relaxed, mostly from a learned potential's proposal. Each element's binding energies are tied to one measured line, so the functionals' agreement on their size shows little, and it's their changes between members that test them. The runs have a frozen core, and on our test molecules r²SCAN's 2p shifts of Al, Si, P and S were on average 6 to 7% larger than all-electron PySCF's, by up to 0.6 eV, and some metals' were off by as large a share or more. A small shift whose initial- and final-state parts nearly cancel can be off by a larger one. A member with unlike atoms of an element gives the sort that its note names. Unless the quantity names an element, that atom can be of another element from one member to the next, as the one that binds comes first. Outside metals each face has its own zero, its vacuum level, so a change of binding energy between faces includes that of their potentials, and spectra wouldn't show it as it stands. Members can differ in their site and coverage, and their own records have the known errors."], "members": [{"member": "amorphous Al₂O₃ with 7.2 OH per nm²", "note": "1s of C in Al(NMe2)3, bonded to 3 H and N; its sort is unchecked against measurements", "r²SCAN": 290.69, "HSE06": 290.73, "PBEsol": 290.63}, {"member": "amorphous SiO₂ with 4.1 OH per nm²", "note": "1s of C in Al(NMe2)3, bonded to 3 H and N; its sort is unchecked against measurements", "r²SCAN": 290.98, "HSE06": 291.02, "PBEsol": 290.91}, {"member": "amorphous HfO₂ with 6.7 OH per nm²", "note": "1s of C in Al(NMe2)3, bonded to 3 H and N; its sort is unchecked against measurements", "r²SCAN": 289.97, "HSE06": 290.01, "PBEsol": 289.88}], "agreement": {"margin": 0.1, "all methods": {"on_each_member's_sign": {"agree": 3, "disagree": 0}, "on_each_pair's_order": {"agree": 3, "disagree": 0}}, "HSE06 against r²SCAN": {"on_each_member's_sign": {"agree": 3, "disagree": 0}, "on_each_pair's_order": {"agree": 3, "disagree": 0}, "mean_difference": 0.04, "mean_absolute_difference_as_percent_of_the_mean_size": 0.0, "mean_absolute_difference_in_changes_between_members_as_percent_of_their_mean_size": 0.0}, "PBEsol against r²SCAN": {"on_each_member's_sign": {"agree": 3, "disagree": 0}, "on_each_pair's_order": {"agree": 3, "disagree": 0}, "mean_difference": -0.0733, "mean_absolute_difference_as_percent_of_the_mean_size": 0.0, "mean_absolute_difference_in_changes_between_members_as_percent_of_their_mean_size": 3.0}}}, {"quantity": "shift from free Al(NMe2)3's C bonded to 3 H and N, in eV", "methods_and_checks": ["Plane-wave PAW DFT in VASP 6.6.1, as the difference of total energies with and without a core hole, corrected on a surface for the hole's periodic images. Each functional takes the same structure, which r²SCAN+rVV10 in our DFT code relaxed, mostly from a learned potential's proposal. Each element's binding energies are tied to one measured line, so the functionals' agreement on their size shows little, and it's their changes between members that test them. The runs have a frozen core, and on our test molecules r²SCAN's 2p shifts of Al, Si, P and S were on average 6 to 7% larger than all-electron PySCF's, by up to 0.6 eV, and some metals' were off by as large a share or more. A small shift whose initial- and final-state parts nearly cancel can be off by a larger one. A member with unlike atoms of an element gives the sort that its note names. Unless the quantity names an element, that atom can be of another element from one member to the next, as the one that binds comes first. Outside metals each face has its own zero, its vacuum level, so a change of binding energy between faces includes that of their potentials, and spectra wouldn't show it as it stands. Members can differ in their site and coverage, and their own records have the known errors."], "members": [{"member": "amorphous Al₂O₃ with 7.2 OH per nm²", "note": "1s of C in Al(NMe2)3, bonded to 3 H and N; counted from free Al(NMe2)3's C bonded to 3 H and N; its sort is unchecked against measurements", "r²SCAN": -0.36, "HSE06": -0.33, "PBEsol": -0.41}, {"member": "amorphous SiO₂ with 4.1 OH per nm²", "note": "1s of C in Al(NMe2)3, bonded to 3 H and N; counted from free Al(NMe2)3's C bonded to 3 H and N; its sort is unchecked against measurements", "r²SCAN": -0.07, "HSE06": -0.04, "PBEsol": -0.12}, {"member": "amorphous HfO₂ with 6.7 OH per nm²", "note": "1s of C in Al(NMe2)3, bonded to 3 H and N; counted from free Al(NMe2)3's C bonded to 3 H and N; its sort is unchecked against measurements", "r²SCAN": -1.08, "HSE06": -1.05, "PBEsol": -1.15}], "agreement": {"margin": 0.1, "all methods": {"on_each_member's_sign": {"agree": 2, "disagree": 0, "too_close_to_tell": 1}, "on_each_pair's_order": {"agree": 3, "disagree": 0}}, "HSE06 against r²SCAN": {"on_each_member's_sign": {"agree": 2, "disagree": 0, "too_close_to_tell": 1}, "on_each_pair's_order": {"agree": 3, "disagree": 0}, "mean_difference": 0.03, "mean_absolute_difference_as_percent_of_the_mean_size": 6.0, "mean_absolute_difference_in_changes_between_members_as_percent_of_their_mean_size": 0.0}, "PBEsol against r²SCAN": {"on_each_member's_sign": {"agree": 2, "disagree": 0, "too_close_to_tell": 1}, "on_each_pair's_order": {"agree": 3, "disagree": 0}, "mean_difference": -0.0567, "mean_absolute_difference_as_percent_of_the_mean_size": 11.3, "mean_absolute_difference_in_changes_between_members_as_percent_of_their_mean_size": 2.0}}}, {"quantity": "shift from the substrate's own line, of a surface atom that the species has changed, in eV", "methods_and_checks": ["Plane-wave PAW DFT in VASP 6.6.1, as the difference of total energies with and without a core hole, corrected on a surface for the hole's periodic images. Each functional takes the same structure, which r²SCAN+rVV10 in our DFT code relaxed, mostly from a learned potential's proposal. Each element's binding energies are tied to one measured line, so the functionals' agreement on their size shows little, and it's their changes between members that test them. The runs have a frozen core, and on our test molecules r²SCAN's 2p shifts of Al, Si, P and S were on average 6 to 7% larger than all-electron PySCF's, by up to 0.6 eV, and some metals' were off by as large a share or more. A small shift whose initial- and final-state parts nearly cancel can be off by a larger one. A member with unlike atoms of an element gives the sort that its note names. Unless the quantity names an element, that atom can be of another element from one member to the next, as the one that binds comes first. Outside metals each face has its own zero, its vacuum level, so a change of binding energy between faces includes that of their potentials, and spectra wouldn't show it as it stands. Members can differ in their site and coverage, and their own records have the known errors."], "members": [{"member": "amorphous Al₂O₃ with 7.2 OH per nm²", "note": "2p3/2 of surface Al bonded to 4 O, and to N of the species; its sort is unchecked against measurements", "r²SCAN": 0.23, "HSE06": 0.25, "PBEsol": 0.21}, {"member": "amorphous SiO₂ with 4.1 OH per nm²", "note": "2p3/2 of surface Si bonded to 4 O, and to N of the species; its sort is unchecked against measurements", "r²SCAN": -0.2, "HSE06": -0.17, "PBEsol": -0.21}, {"member": "amorphous HfO₂ with 6.7 OH per nm²", "note": "4f7/2 of surface Hf bonded to 6 O, and to N of the species; its sort is unchecked against measurements", "r²SCAN": 0.37, "HSE06": 0.41, "PBEsol": 0.32}], "agreement": {"margin": 0.1, "all methods": {"on_each_member's_sign": {"agree": 3, "disagree": 0}, "on_each_pair's_order": {"agree": 3, "disagree": 0}}, "HSE06 against r²SCAN": {"on_each_member's_sign": {"agree": 3, "disagree": 0}, "on_each_pair's_order": {"agree": 3, "disagree": 0}, "mean_difference": 0.03, "mean_absolute_difference_as_percent_of_the_mean_size": 11.2, "mean_absolute_difference_in_changes_between_members_as_percent_of_their_mean_size": 3.5}, "PBEsol against r²SCAN": {"on_each_member's_sign": {"agree": 3, "disagree": 0}, "on_each_pair's_order": {"agree": 3, "disagree": 0}, "mean_difference": -0.0267, "mean_absolute_difference_as_percent_of_the_mean_size": 10.0, "mean_absolute_difference_in_changes_between_members_as_percent_of_their_mean_size": 7.0}}}]}